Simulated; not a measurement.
{"series": "Responses to fields and strains: AlN with 3n Mg on cation sites and n Mo on cation sites, in a cell of 48 formula units, stress-free", "what_changes": "the number n", "about": "These values are gathered from the members' own records, and the series may have further members that aren't given here. A pair of members is compared in the methods that have both. The methods disagree on it if two put it in opposite orders, each by more than any stated margin, and it's otherwise too close to tell if one is within that margin. Signs are counted likewise. A percentage is null where the mean size is within the margin. Agreement between methods doesn't show that they're right.", "quantities": [{"quantity": "the wurtzite phase's static permittivity along c", "methods_and_checks": ["DFT, for one domain at 0 K, from structures that the learned potential PET-MAD proposed. Each functional has its own relaxations. Against measurements, the static permittivity of stress-free cells in r²SCAN+rVV10 had errors of −35 to +15% (9 values) in AlN and its alloys."], "members": [{"member": "n = 0 (Al48N48)", "r²SCAN+rVV10": 9.15, "r²SCAN": 9.17, "PBEsol": 9.79, "LDA": 9.53, "HSE06": 9.15}, {"member": "n = 1 (Al44Mg3MoN48)", "r²SCAN+rVV10": 10.16, "r²SCAN": 10.18, "PBEsol": 10.95, "LDA": 10.69, "HSE06": 10.1}, {"member": "n = 2 (Al40Mg6Mo2N48)", "r²SCAN+rVV10": 11.32, "r²SCAN": 11.33, "PBEsol": 12.27, "LDA": 12.02, "HSE06": 11.17}, {"member": "n = 4 (Al32Mg12Mo4N48)", "note": "No value in r²SCAN+rVV10. Its gap is under 0.3 eV, so no response was calculated.", "HSE06": 11.77}, {"member": "n = 6 (Al24Mg18Mo6N48)", "note": "No value in r²SCAN+rVV10. Its gap is under 0.3 eV, so no response was calculated. Its own record lists a doubt. In the wurtzite phase the DFT code warned of changed_order.", "HSE06": 16.28}], "agreement": {"margin": 0.05, "all methods": {"on_each_member's_sign": {"agree": 3, "disagree": 0}, "on_each_pair's_order": {"agree": 3, "disagree": 0}}, "r²SCAN+rVV10 against HSE06": {"on_each_member's_sign": {"agree": 3, "disagree": 0}, "on_each_pair's_order": {"agree": 3, "disagree": 0}, "mean_difference": 0.07, "mean_absolute_difference_as_percent_of_the_mean_size": 0.7, "mean_absolute_difference_in_changes_between_members_as_percent_of_their_mean_size": 7.4}, "r²SCAN against HSE06": {"on_each_member's_sign": {"agree": 3, "disagree": 0}, "on_each_pair's_order": {"agree": 3, "disagree": 0}, "mean_difference": 0.0867, "mean_absolute_difference_as_percent_of_the_mean_size": 0.9, "mean_absolute_difference_in_changes_between_members_as_percent_of_their_mean_size": 6.9}, "PBEsol against HSE06": {"on_each_member's_sign": {"agree": 3, "disagree": 0}, "on_each_pair's_order": {"agree": 3, "disagree": 0}, "mean_difference": 0.863, "mean_absolute_difference_as_percent_of_the_mean_size": 8.5, "mean_absolute_difference_in_changes_between_members_as_percent_of_their_mean_size": 22.8}, "LDA against HSE06": {"on_each_member's_sign": {"agree": 3, "disagree": 0}, "on_each_pair's_order": {"agree": 3, "disagree": 0}, "mean_difference": 0.607, "mean_absolute_difference_as_percent_of_the_mean_size": 6.0, "mean_absolute_difference_in_changes_between_members_as_percent_of_their_mean_size": 23.3}}}, {"quantity": "the wurtzite phase's e33, in C/m²", "methods_and_checks": ["DFT, for one domain at 0 K, from structures that the learned potential PET-MAD proposed. Each functional has its own relaxations. Against measurements, the constants e of stress-free cells in r²SCAN+rVV10 had errors of −13 to +24% (14 values) in AlN and its alloys."], "members": [{"member": "n = 0 (Al48N48)", "r²SCAN+rVV10": 1.51, "r²SCAN": 1.46, "PBEsol": 1.59, "LDA": 1.64, "HSE06": 1.53}, {"member": "n = 1 (Al44Mg3MoN48)", "r²SCAN+rVV10": 1.67, "r²SCAN": 1.6, "PBEsol": 1.75, "LDA": 1.84, "HSE06": 1.64}, {"member": "n = 2 (Al40Mg6Mo2N48)", "r²SCAN+rVV10": 1.87, "r²SCAN": 1.79, "PBEsol": 1.96, "LDA": 2.08, "HSE06": 1.82}, {"member": "n = 4 (Al32Mg12Mo4N48)", "note": "No value in r²SCAN+rVV10. Its gap is under 0.3 eV, so no response was calculated.", "HSE06": 1.74}, {"member": "n = 6 (Al24Mg18Mo6N48)", "note": "No value in r²SCAN+rVV10. Its gap is under 0.3 eV, so no response was calculated. Its own record lists a doubt. In the wurtzite phase the DFT code warned of changed_order.", "HSE06": 2.41}], "agreement": {"margin": 0.015, "all methods": {"on_each_member's_sign": {"agree": 3, "disagree": 0}, "on_each_pair's_order": {"agree": 3, "disagree": 0}}, "r²SCAN+rVV10 against HSE06": {"on_each_member's_sign": {"agree": 3, "disagree": 0}, "on_each_pair's_order": {"agree": 3, "disagree": 0}, "mean_difference": 0.02, "mean_absolute_difference_as_percent_of_the_mean_size": 2.0, "mean_absolute_difference_in_changes_between_members_as_percent_of_their_mean_size": 24.1}, "r²SCAN against HSE06": {"on_each_member's_sign": {"agree": 3, "disagree": 0}, "on_each_pair's_order": {"agree": 3, "disagree": 0}, "mean_difference": -0.0467, "mean_absolute_difference_as_percent_of_the_mean_size": 2.8, "mean_absolute_difference_in_changes_between_members_as_percent_of_their_mean_size": 13.8}, "PBEsol against HSE06": {"on_each_member's_sign": {"agree": 3, "disagree": 0}, "on_each_pair's_order": {"agree": 3, "disagree": 0}, "mean_difference": 0.103, "mean_absolute_difference_as_percent_of_the_mean_size": 6.2, "mean_absolute_difference_in_changes_between_members_as_percent_of_their_mean_size": 27.6}, "LDA against HSE06": {"on_each_member's_sign": {"agree": 3, "disagree": 0}, "on_each_pair's_order": {"agree": 3, "disagree": 0}, "mean_difference": 0.19, "mean_absolute_difference_as_percent_of_the_mean_size": 11.4, "mean_absolute_difference_in_changes_between_members_as_percent_of_their_mean_size": 51.7}}}, {"quantity": "the wurtzite phase's d33 with its plane clamped, in pm/V", "methods_and_checks": ["DFT, for one domain at 0 K, from structures that the learned potential PET-MAD proposed. Each functional has its own relaxations. Against measurements, the constants d of stress-free cells in r²SCAN+rVV10 had errors of −22 to +28% (9 values) in AlN and its alloys."], "members": [{"member": "n = 0 (Al48N48)", "r²SCAN+rVV10": 3.92, "r²SCAN": 3.81, "PBEsol": 4.48, "LDA": 4.43, "HSE06": 4.02}, {"member": "n = 1 (Al44Mg3MoN48)", "r²SCAN+rVV10": 4.95, "r²SCAN": 4.76, "PBEsol": 5.68, "LDA": 5.74, "HSE06": 4.92}, {"member": "n = 2 (Al40Mg6Mo2N48)", "r²SCAN+rVV10": 6.36, "r²SCAN": 6.09, "PBEsol": 7.36, "LDA": 7.51, "HSE06": 6.25}, {"member": "n = 4 (Al32Mg12Mo4N48)", "note": "No value in r²SCAN+rVV10. Its gap is under 0.3 eV, so no response was calculated.", "HSE06": 7.02}, {"member": "n = 6 (Al24Mg18Mo6N48)", "note": "No value in r²SCAN+rVV10. Its gap is under 0.3 eV, so no response was calculated. Its own record lists a doubt. In the wurtzite phase the DFT code warned of changed_order.", "HSE06": 15.53}], "agreement": {"margin": 0.05, "all methods": {"on_each_member's_sign": {"agree": 3, "disagree": 0}, "on_each_pair's_order": {"agree": 3, "disagree": 0}}, "r²SCAN+rVV10 against HSE06": {"on_each_member's_sign": {"agree": 3, "disagree": 0}, "on_each_pair's_order": {"agree": 3, "disagree": 0}, "mean_difference": 0.0133, "mean_absolute_difference_as_percent_of_the_mean_size": 1.6, "mean_absolute_difference_in_changes_between_members_as_percent_of_their_mean_size": 9.4}, "r²SCAN against HSE06": {"on_each_member's_sign": {"agree": 3, "disagree": 0}, "on_each_pair's_order": {"agree": 3, "disagree": 0}, "mean_difference": -0.177, "mean_absolute_difference_as_percent_of_the_mean_size": 3.5, "mean_absolute_difference_in_changes_between_members_as_percent_of_their_mean_size": 2.2}, "PBEsol against HSE06": {"on_each_member's_sign": {"agree": 3, "disagree": 0}, "on_each_pair's_order": {"agree": 3, "disagree": 0}, "mean_difference": 0.777, "mean_absolute_difference_as_percent_of_the_mean_size": 15.3, "mean_absolute_difference_in_changes_between_members_as_percent_of_their_mean_size": 29.1}, "LDA against HSE06": {"on_each_member's_sign": {"agree": 3, "disagree": 0}, "on_each_pair's_order": {"agree": 3, "disagree": 0}, "mean_difference": 0.83, "mean_absolute_difference_as_percent_of_the_mean_size": 16.4, "mean_absolute_difference_in_changes_between_members_as_percent_of_their_mean_size": 38.1}}}, {"quantity": "the wurtzite phase's thickness coupling kt², in %", "methods_and_checks": ["DFT, for one domain at 0 K, from structures that the learned potential PET-MAD proposed. Each functional has its own relaxations. Against measurements, the coupling of stress-free cells in r²SCAN+rVV10 had errors of −4 to +94% (7 values) in AlN and its alloys."], "members": [{"member": "n = 0 (Al48N48)", "r²SCAN+rVV10": 6.8, "r²SCAN": 6.4, "PBEsol": 7.6, "LDA": 7.9, "HSE06": 7.1}, {"member": "n = 1 (Al44Mg3MoN48)", "r²SCAN+rVV10": 8.4, "r²SCAN": 7.8, "PBEsol": 9.3, "LDA": 10.1, "HSE06": 8.3}, {"member": "n = 2 (Al40Mg6Mo2N48)", "r²SCAN+rVV10": 10.6, "r²SCAN": 9.8, "PBEsol": 11.7, "LDA": 12.8, "HSE06": 10.3}, {"member": "n = 4 (Al32Mg12Mo4N48)", "note": "No value in r²SCAN+rVV10. Its gap is under 0.3 eV, so no response was calculated.", "HSE06": 10.5}, {"member": "n = 6 (Al24Mg18Mo6N48)", "note": "No value in r²SCAN+rVV10. Its gap is under 0.3 eV, so no response was calculated. Its own record lists a doubt. In the wurtzite phase the DFT code warned of changed_order.", "HSE06": 20.6}], "agreement": {"margin": 0.15, "all methods": {"on_each_member's_sign": {"agree": 3, "disagree": 0}, "on_each_pair's_order": {"agree": 3, "disagree": 0}}, "r²SCAN+rVV10 against HSE06": {"on_each_member's_sign": {"agree": 3, "disagree": 0}, "on_each_pair's_order": {"agree": 3, "disagree": 0}, "mean_difference": 0.0333, "mean_absolute_difference_as_percent_of_the_mean_size": 2.7, "mean_absolute_difference_in_changes_between_members_as_percent_of_their_mean_size": 18.7}, "r²SCAN against HSE06": {"on_each_member's_sign": {"agree": 3, "disagree": 0}, "on_each_pair's_order": {"agree": 3, "disagree": 0}, "mean_difference": -0.567, "mean_absolute_difference_as_percent_of_the_mean_size": 6.6, "mean_absolute_difference_in_changes_between_members_as_percent_of_their_mean_size": 6.2}, "PBEsol against HSE06": {"on_each_member's_sign": {"agree": 3, "disagree": 0}, "on_each_pair's_order": {"agree": 3, "disagree": 0}, "mean_difference": 0.967, "mean_absolute_difference_as_percent_of_the_mean_size": 11.3, "mean_absolute_difference_in_changes_between_members_as_percent_of_their_mean_size": 28.1}, "LDA against HSE06": {"on_each_member's_sign": {"agree": 3, "disagree": 0}, "on_each_pair's_order": {"agree": 3, "disagree": 0}, "mean_difference": 1.7, "mean_absolute_difference_as_percent_of_the_mean_size": 19.8, "mean_absolute_difference_in_changes_between_members_as_percent_of_their_mean_size": 53.1}}}, {"quantity": "the wurtzite phase's C33, in GPa", "methods_and_checks": ["DFT, for one domain at 0 K, from structures that the learned potential PET-MAD proposed. Each functional has its own relaxations. Against measurements, the stiffness of stress-free cells in r²SCAN+rVV10 had errors of −16 to +14% (19 values) in AlN and its alloys."], "members": [{"member": "n = 0 (Al48N48)", "r²SCAN+rVV10": 384.0, "r²SCAN": 384.0, "PBEsol": 354.0, "LDA": 371.0, "HSE06": 381.0}, {"member": "n = 1 (Al44Mg3MoN48)", "r²SCAN+rVV10": 337.0, "r²SCAN": 337.0, "PBEsol": 308.0, "LDA": 321.0, "HSE06": 334.0}, {"member": "n = 2 (Al40Mg6Mo2N48)", "r²SCAN+rVV10": 293.0, "r²SCAN": 294.0, "PBEsol": 267.0, "LDA": 277.0, "HSE06": 292.0}, {"member": "n = 4 (Al32Mg12Mo4N48)", "note": "No value in r²SCAN+rVV10. Its gap is under 0.3 eV, so no response was calculated.", "HSE06": 248.0}, {"member": "n = 6 (Al24Mg18Mo6N48)", "note": "No value in r²SCAN+rVV10. Its gap is under 0.3 eV, so no response was calculated. Its own record lists a doubt. In the wurtzite phase the DFT code warned of changed_order.", "HSE06": 155.0}], "agreement": {"margin": 1.5, "all methods": {"on_each_member's_sign": {"agree": 3, "disagree": 0}, "on_each_pair's_order": {"agree": 3, "disagree": 0}}, "r²SCAN+rVV10 against HSE06": {"on_each_member's_sign": {"agree": 3, "disagree": 0}, "on_each_pair's_order": {"agree": 3, "disagree": 0}, "mean_difference": 2.33, "mean_absolute_difference_as_percent_of_the_mean_size": 0.7, "mean_absolute_difference_in_changes_between_members_as_percent_of_their_mean_size": 2.2}, "r²SCAN against HSE06": {"on_each_member's_sign": {"agree": 3, "disagree": 0}, "on_each_pair's_order": {"agree": 3, "disagree": 0}, "mean_difference": 2.67, "mean_absolute_difference_as_percent_of_the_mean_size": 0.8, "mean_absolute_difference_in_changes_between_members_as_percent_of_their_mean_size": 1.1}, "PBEsol against HSE06": {"on_each_member's_sign": {"agree": 3, "disagree": 0}, "on_each_pair's_order": {"agree": 3, "disagree": 0}, "mean_difference": -26.0, "mean_absolute_difference_as_percent_of_the_mean_size": 7.7, "mean_absolute_difference_in_changes_between_members_as_percent_of_their_mean_size": 2.2}, "LDA against HSE06": {"on_each_member's_sign": {"agree": 3, "disagree": 0}, "on_each_pair's_order": {"agree": 3, "disagree": 0}, "mean_difference": -12.7, "mean_absolute_difference_as_percent_of_the_mean_size": 3.8, "mean_absolute_difference_in_changes_between_members_as_percent_of_their_mean_size": 5.6}}}]}